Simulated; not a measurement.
{"formula": "Cu6NbWTe8", "space_group": "P-4m2", "property": "relaxed structure and formation energy", "method": {"name": "r²SCAN+rVV10", "program": "dft"}, "notes": ["A learned potential took the relaxation's first steps, and DFT finished it. No distortion of lower symmetry was looked for, except any that an order of spins or orbitals brings, so the crystal may be unstable against one.", "The values with spin–orbit coupling rest on a further run, with no atom moved and the spins started along c. All the others leave it out.", "The hull is built from a list of measured and predicted phases of these elements, in the same method. Most of those were relaxed by a learned potential and then loosely by DFT, which in a few left the potential's cell as it was.", "In our tests the cohesive energies of 22 transition metals missed by 0.4 eV per atom on average, and a compound carries its elements' errors in proportion.", "The states at the Fermi level are averaged over about 0.1 eV.", "A label such as Cu1 counts that element's sites, in the structure's order.", "The formation energy is relative to fcc Cu, bcc Nb, bcc W and trigonal Te.", "Our list of phases has no other structure of this formula, so none was compared.", "The magnetic orders were compared without spin–orbit coupling, which is strong on W, and can change which is lowest.", "r²SCAN+rVV10 can give a metal moments that are too large, or that the real one lacks, and can choose the wrong order."], "caution": "Some of these results are doubtful; see the notes after them.", "structure": {"cell": {"a": 8.283, "c": 5.912}, "sites": [["Cu", "1a", 0, 0, 0], ["Cu", "1b", 0.5, 0.5, 0], ["Cu", "4i", 0.2492, 0.2492, 0.5], ["Nb", "1c", 0.5, 0.5, 0.5], ["W", "1d", 0, 0, 0.5], ["Te", "4j", 0.2572, 0, 0.2419], ["Te", "4k", 0.2384, 0.5, 0.2391]], "relaxed_in": "r²SCAN+rVV10", "before_relaxation": {"source": "a guess, made by putting other elements into another crystal's structure, and relaxing or resizing it with learned potentials", "space_group": "P-4m2", "cell": {"a": 8.366, "c": 5.913}, "sites": [["Cu", "1a", 0, 0, 0], ["Cu", "1b", 0.5, 0.5, 0], ["Cu", "4i", 0.2484, 0.2484, 0.5], ["Nb", "1c", 0.5, 0.5, 0.5], ["W", "1d", 0, 0, 0.5], ["Te", "4j", 0.2542, 0, 0.2439], ["Te", "4k", 0.2396, 0.5, 0.2413]]}}, "values": {"formation_energy_eV_per_atom": -0.168, "energy_above_hull_meV_per_atom": 40, "cohesive_energy_eV_per_atom": 3.92, "band_gap_eV": 0.0, "states_at_fermi_level_per_eV_per_atom": 0.32, "unenhanced_sommerfeld_coefficient_mJ_per_K2_per_mol_of_atoms": 0.75, "density_g_per_cm3": 6.87, "volume_Å3_per_atom": 25.35, "magnetic_order": "ferromagnetic", "kind_of_order_is_decided_in_this_method": false, "net_moment_μB_per_formula_unit": 0.92, "formation_energy_with_spin_orbit_eV_per_atom": -0.161, "band_gap_with_spin_orbit_eV": 0.0, "states_at_fermi_level_with_spin_orbit_per_eV_per_atom": 0.34, "dimensions_of_bonding": 3, "is_polar": false, "nearest_neighbours_Å": {"Cu–Te": 2.57, "W–Te": 2.62, "Nb–Te": 2.66}, "neighbours": {"Cu1": "4 Te at 2.57 Å and 2 W at 2.96 Å [CuTe₄ tetrahedron]", "Cu2": "4 Te at 2.59 Å and 2 Nb at 2.96 Å [CuTe₄ tetrahedron, angles 107 to 114°]", "Cu3": "4 Te (2 at 2.57 and 2 at 2.59 Å), 1 W at 2.92 Å and 1 Nb at 2.94 Å [CuTe₄ tetrahedron, angles 107 to 114°]", "Nb": "4 Te at 2.66 Å and 6 Cu (4 at 2.94 and 2 at 2.96 Å) [NbTe₄ tetrahedron]", "W": "4 Te at 2.62 Å and 6 Cu (4 at 2.92 and 2 at 2.96 Å) [WTe₄ tetrahedron]", "Te1": "3 Cu at 2.57 Å and 1 W at 2.62 Å", "Te2": "3 Cu at 2.59 Å and 1 Nb at 2.66 Å"}, "lowest_mixture_of_other_formulas": [{"formula": "Cu3NbTe4", "space_group": "P-43m", "share_of_atoms": 0.5, "formation_energy_eV_per_atom": -0.328, "structure_is_from": "the Materials Project"}, {"formula": "WTe2", "space_group": "Pmn2_1", "share_of_atoms": 0.188, "formation_energy_eV_per_atom": -0.115, "structure_is_from": "the Materials Project"}, {"formula": "Cu7Te4", "space_group": "P-3m1", "share_of_atoms": 0.172, "formation_energy_eV_per_atom": -0.071, "structure_is_from": "OQMD"}, {"formula": "Cu5Te4", "space_group": "Pmm2", "share_of_atoms": 0.141, "formation_energy_eV_per_atom": -0.076, "structure_is_from": "our own calculations"}], "energy_above_that_mixture_meV_per_atom": 40}, "notes_on_the_results": {"notes": ["Through its 4 Te, Cu1 shares edges with 2 W, and corners with 8 Cu (Cu–Te–Cu 108°). Through its 4 Te, Cu2 shares edges with 2 Nb, and corners with 8 Cu (Cu–Te–Cu 107°). Through its 4 Te, Cu3 shares edges with 1 Nb and 1 W, and corners with 8 Cu (Cu–Te–Cu 107 to 108°). Through its 4 Te, Nb shares edges with 6 Cu. Through its 4 Te, W shares edges with 6 Cu.", "The relaxed crystal is itself among the listed phases, one built by analogy with a form of Cu₆TaNbTe₈.", "The magnetic order is undecided, since the lowest states are too close to rank with confidence.", "Its Fermi level lies about 0.4 eV above a gap of about 0.7 eV, with 1 electron between them for every 16 atoms."], "on_the_method": {"known_error": "On compounds with a large volume per atom in our tests, it missed measured formation enthalpies by 0.06 eV per atom and volumes by 1.7% on average. Its competing phases and elements may have used any of our builds. Put on one zero, their energies agreed within 0.13 meV per atom in nine of ten, but about one magnetic run in fifty ended in another state."}}, "run_times": {"relaxation_and_ground_state": ["The learned potential PET-MAD, first guess at the structure, which DFT may not use (16 atoms): 9 s on 4 vCPUs (AMD EPYC).", "r²SCAN+rVV10 single point, 3 runs (16 atoms): from 18 s (72 k-points, light settings) to 23 s (45 k-points, spin-polarised, light settings) on 4 vCPUs (AMD EPYC), summing to 64 s.", "r²SCAN+rVV10 single point, 13 runs (spin-polarised): from 9 s (16 atoms, 45 k-points, light settings) to 3.0 min (32 atoms, 256 k-points) on 16 vCPUs (AMD EPYC), summing to 8.9 min.", "r²SCAN+rVV10 relaxation, 3 runs (16 atoms, spin-polarised): from 48 s (175 k-points, 5 steps) to 78 s (560 k-points, 2 steps) on 16 vCPUs (AMD EPYC), summing to 3.3 min.", "r²SCAN+rVV10 single point (32 atoms, 45 k-points, spin-polarised, light settings): 82 s on 16 vCPUs (AMD EPYC).", "r²SCAN+rVV10 single point with band energies, 2 runs (16 atoms, 512 k-points, spin-polarised): 47 s (bands at 13 k-points) and 76 s (bands at 77 k-points) on 16 vCPUs (AMD EPYC).", "r²SCAN+rVV10 single point with density of states (16 atoms, 54 k-points, 432-point k-mesh for the density of states, spin-polarised): 33 s on 16 vCPUs (AMD EPYC).", "r²SCAN+rVV10+SOC single point with density of states (16 atoms, 54 k-points, 432-point k-mesh for the density of states): 84 s on 16 vCPUs (AMD EPYC).", "Together these used 4.8 vCPU-hours."]}}